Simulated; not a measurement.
{"fragment": "CCO", "formula": "C2O", "covered_by": "CHC*, 3 in the cell, or 3.0 a nm²", "face": "Rh(111)", "about": "Part of a network of reactions for the thermal atomic layer deposition of Rh on itself. The slab was cut from the crystal at rev-vdW-DF2's lattice (a = 3.811 Å), and is 6.6 Å thick, with its lowest 50% of atoms held. In rev-vdW-DF2's tests of this slab with Cl, CO and an adatom, a finer k-mesh than the energies' moved an energy of adsorption by up to 0.01 eV (0.6%), a wider cell (where the site was the same) by 0.04 eV (2.1%), and more held layers by 0.06 eV (3.0%), where the percentages are of those energies' mean size. The clean slab has no moment in rev-vdW-DF2, but r²SCAN+rVV10 has a magnetic state that is 3 meV an atom lower, which isn't used.", "method": "Plane-wave PAW DFT in our DFT code. rev-vdW-DF2 made the structures and vibrations, from starts that learned potentials proposed, and r²SCAN+rVV10, optB88-vdW and RPBE are single points on those structures. optB88-vdW is close kin to rev-vdW-DF2, so their agreement shows little. RPBE has no dispersion, so it binds large fragments too weakly, to the slab and to each other. A star marks what is adsorbed. Energies are electronic, with no zero-point energy unless they say so. PET-MAD ran with D3 dispersion. The slab is Rh64, with its lowest 32 atoms held, in a cell of 1.01 nm² by 22.5 Å, with a dipole correction. Its k-mesh is 2×2 shifted for structures and 3×3 shifted for energies, which are extrapolated from a Gaussian smearing of 0.2 eV. Each energy had a search for lower electronic states. rev-vdW-DF2's also tested for a magnet, and the other methods have spin only where it found one. In a bond or a structure the slab's atoms are marked (s) and the layer's (l), and z is from the slab's highest atom under the layer alone. Atoms count as bonded within 1.22 times the sum of their covalent radii plus 0.1 Å, and hollows of different stacking aren't told apart. Wavenumbers are with the slab held still, so by the reduced mass the stretch of a bond to one of its atoms is too low, by up to about half where that atom is much the lighter. The layer is held still too, so the stretch of a heavy atom's bond to one of its light atoms can be several times too low. The layer's copies are spectators, and whatever the equation names is added to them. Every structure has that same count, which stay whole on the slab but are arranged anew, and its energy is taken against the layer alone, as its own search arranged it, which needn't be the lowest way. What is added can squeeze the spectators into the rest of a small cell, which can cost more than on a wide face at this coverage. Only a metal atom that is added, bare or in a complex, may bond to spectators, and not if one of its ligands is their like. Any other bond to one counts as another species, and so as another step. Whether such a layer would form, or last at a process's temperature, isn't tested here.", "the_layer_alone_in_rev-vdW-DF2": {"copies_by_their_bonds": {"C to 3 Rh (×2)": 3}}, "known_errors": ["Against 9 binding energies of H, O and small molecules on Ru, Rh and Ir, derived from measurements, the mean absolute error was 0.33 eV (29% of the mean size) in rev-vdW-DF2, 0.49 (43%) in r²SCAN+rVV10, 0.33 (29%) in optB88-vdW and 0.29 (25%) in RPBE. In rev-vdW-DF2, all of them were too strong. RPBE's error is mostly that of NH₃ and two alkanes, which it binds too weakly or not at all. In rev-vdW-DF2, 7 differences between them of over 0.2 eV (0.61 on average) were 25% off, and 100% had the right sign. So rev-vdW-DF2 missed our pass mark (0.2 eV and 25%, with differences under 50% off and 85% right in sign). Trends between faces are barely tested. No measured case had a halogen, a precursor or a large ligand, or was on Mo or a compound.", "No measured case had B, Si, P, a bare cluster or a C–C scission, and the error in an energy of formation grows with each atom.", "That check is of clean faces. Among spectators only two values were checked, water's binding among O on Ru and CO's barrier to burning among O on Rh (with 0.44 of a layer, against the measured 0.5), and the mean absolute error was 0.18 eV (20% of the mean size) in rev-vdW-DF2, 0.33 (37%) in r²SCAN+rVV10, 0.18 (21%) in optB88-vdW and 0.27 (30%) in RPBE. These are too few for a pass.", "A lower arrangement may exist. A fragment that is no step's reactant has seldom had such a start.", "Of 161 random states and tops on covered faces, a search twice as long from another seed found one lower by over 0.1 eV for 29 (18%), by 1.12 eV at most, and only a higher one for 25. It found one for 1 of the 2 that had none.", "In 14 random cases with no spin in the narrower cells, VASP's r²SCAN+rVV10 gave the saddles' heights over their two ends within 0.008 eV of this program's on average (1.0% of their mean size), and 0.04 eV at worst."], "search": "The learned potential PET-MAD relaxed 72 starts, and then 32 changes to the lowest. Some were set aside, as it bonded to a spectator (3 starts). Another learned potential relaxed the lowest again. DFT relaxed 5 of the proposed structures.", "reaction": "2 CH4(g) + H2O(g) → CCO* + 5 H2(g)", "its_energy_eV": {"covered": {"rev-vdW-DF2": 2.97, "r²SCAN+rVV10": 3.28, "optB88-vdW": 2.93, "RPBE": 3.67, "range": "0.74 eV, 23% of their mean size (0.35 eV without RPBE)", "signs": "agree"}, "clean": {"rev-vdW-DF2": 2.8, "r²SCAN+rVV10": 3.14, "optB88-vdW": 2.76, "RPBE": 3.44}}, "rise_from_the_clean_face_eV": {"rev-vdW-DF2": 0.17, "r²SCAN+rVV10": 0.15, "optB88-vdW": 0.17, "RPBE": 0.23, "range": "0.08 eV, 44% of their mean size (0.02 eV without RPBE)", "signs": "agree"}, "in_rev-vdW-DF2": {"bonded": "C to 3 Rh; C to 1 Rh", "bonded_on_the_clean_face": "C to 3 Rh", "bonds_to_the_slab_Å": {"C1–Rh(s)": [1.96, 1.98, 2.07], "C2–Rh(s)": [2.12]}, "own_bonds_Å": {"C1–C2": 1.39, "C2–O3": 1.19}, "bader_charge_e": -0.43, "bader_charges_e": {"C1": -0.27, "C2": 0.89, "O3": -1.06}, "work_function_eV": {"the_layer_alone": 4.79, "with_it": 5.09}, "wavenumbers_cm-1": "66 136 271 374 399 534 555 1035 1867", "to_the_nearest_spectators_Å": ["C1–C(l) 3.29", "C2–C(l) 3.47", "O3–C(l) 4.36"], "structure_Å": "C1 0.00 0.00 1.24; C2 0.99 -0.54 2.05; O3 1.52 -0.78 3.09; Rh(s) -1.34 -0.90 0.10; Rh(s) 0.04 1.48 -0.05; Rh(s) 1.40 -0.89 0.00; C(l) -2.77 -1.73 1.54; C(l) 4.08 0.91 1.46; C(l) 3.92 -4.07 1.53"}, "run_times": ["a search for a fragment's layers with the learned potential PET-MAD (97 atoms): 1,938 s on 16 vCPUs (AMD EPYC).", "anneals by molecular dynamics, and relaxations with a learned potential, and not DFT (73 atoms): 109 s on one shared H100.", "relaxations with a learned potential, and not DFT, 2 runs (73 to 76 atoms): 1 to 2 s each on one shared H100.", "rev-vdW-DF2 relaxation of a slab in our DFT code, 10 runs (73 to 76 atoms): 52 to 144 s each on 16 vCPUs (AMD EPYC, Intel Xeon).", "rev-vdW-DF2 single point on a slab in our DFT code, with a search for lower electronic states, 5 runs (73 to 76 atoms): 65 to 452 s each on 16 vCPUs (AMD EPYC, Intel Xeon).", "a search for a fragment's poses with the learned potential PET-MAD (67 atoms): 142 s on 16 vCPUs (AMD EPYC).", "a search for a fragment's poses among spectators with the learned potential PET-MAD (76 atoms): 229 s on 16 vCPUs (Intel Xeon).", "r²SCAN+rVV10 single point on a slab in our DFT code, with a search for lower electronic states, 2 runs (73 to 76 atoms): 110 to 150 s each on 16 vCPUs (AMD EPYC).", "optB88-vdW single point on a slab in our DFT code, with a search for lower electronic states, 2 runs (73 to 76 atoms): 131 to 165 s each on 16 vCPUs (Intel Xeon).", "RPBE single point on a slab in our DFT code, with a search for lower electronic states, 2 runs (73 to 76 atoms): 51 to 113 s each on 16 vCPUs (Intel Xeon).", "rev-vdW-DF2 force constants of an adsorbate by finite differences in our DFT code (76 atoms): 351 s on 16 vCPUs (Intel Xeon)."]}